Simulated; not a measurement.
{"formula": "Pd14AuSb", "space_group": "Amm2", "property": "Mössbauer parameters", "of": {"nucleus": "121Sb"}, "method": {"name": "r²SCAN", "program": "dft", "known_error": "In our tests its isomer shifts missed 16 measured ones by 0.5 mm/s on average, and its quadrupole couplings missed 83 measured ones of various elements, three of them Sb's, by 10% in the median."}, "notes": ["The parameters are for atoms at rest. Velocities are for the γ ray of 37.13 keV. The coupling is eQVzz, for the ground level's tabulated quadrupole moment Q of −543 mb (Stone, IAEA, INDC(NDS)-0833, 2021).", "The hyperfine field rests on the calculated magnetic order, leaves out its orbital and dipolar parts, and isn't given as a value. At Sb in Pd₂MnSb it was 15% too large (Phys. Rev. C 13, OSTI 7362589).", "The isomer shift is against InSb, from the density at the nucleus by a straight line that is fitted to the measured shifts of 16 sites. In our tests that line put InSb itself at +0.47 mm/s, and not at zero. How well it ranks similar crystals hasn't been tested.", "Spin–orbit coupling is left out, which can move the gradients at and beside Au and Sb. In our tests it moved some heavy elements' by next to nothing, and Bi's in Bi₂Se₃ by over half.", "The gradients are those of the magnetic state, whose order, uneven filling of the orbitals or slight distortion can give a site a gradient or an asymmetry that the structure's symmetry forbids."], "caution": "The crystal's structure or ground state is in some doubt; see the notes after the results.", "values": {"sites": {"Sb": {"isomer_shift_mm_per_s": 1.11, "quadrupole_coupling_mm_per_s": -3.95, "Vzz_1e21_V_per_m2": 9.02, "asymmetry": 0.21, "Vzz_axis": "along b (towards a neighbouring Au)", "contact_hyperfine_field_T": null}}}, "structure": {"cell": {"a": 9.12, "b": 5.673, "c": 9.544}, "sites": [["Pd", "2a", 0, 0, 0], ["Pd", "2a", 0, 0, 0.499], ["Pd", "4c", 0.2458, 0, 0.1711], ["Pd", "4c", 0.2485, 0, 0.6708], ["Pd", "4d", 0, 0.2494, 0.7494], ["Pd", "4e", 0.5, 0.249, 0.0928], ["Pd", "8f", 0.2489, 0.2482, 0.9213], ["Au", "2b", 0.5, 0, 0.3419], ["Sb", "2b", 0.5, 0, 0.8419]], "relaxed_in": "r²SCAN", "starting_structure": "a calculated one from the Alexandria database"}, "ground_state": {"method": "r²SCAN", "program": "dft", "energy_above_hull_meV_per_atom": 47, "magnetic_order": "ferromagnetic", "kind_of_order_is_decided_in_this_method": false}, "notes_on_the_results": {"notes": ["At Sb the calculation gives a contact hyperfine field of +4.8 T, counted as positive along the crystal's net spin moment.", "By Löwdin's projections, Sb's valence shell holds 1.57 s and 3.12 p electrons, of which the p orbital along the axis of Vzz holds 1.01 electrons, and the two across it 1.05 each on average. These counts move charge from anions to cations, so they compare only between sites with like neighbours, and to about 0.03 electron. In our tests an imbalance of under 0.2 electron followed the gradient poorly. In a few test crystals an s electron was worth about −19 mm/s of shift, and a p electron +1.", "The remaining notes are on the crystal's structure and ground state.", "The magnetic order is undecided, since the lowest states are too close to rank with confidence. DFT often gives a metal weak moments that the real one lacks, so this one's may not be real."]}, "run_times": {"this_property": ["r²SCAN single point with electric field gradients, 2 runs (16 atoms, spin-polarised): 2.0 min (360 k-points) and 3.4 min (864 k-points) on 16 vCPUs (Intel Xeon).", "r²SCAN single point (16 atoms, 960 k-points, spin-polarised): 2.4 min on 16 vCPUs (AMD EPYC).", "Together these used 2.1 vCPU-hours."]}}